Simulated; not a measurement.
{"fragment": "Al(CH3)2", "formula": "AlC2H6", "covered_by": "F*, 16 in the cell, or 14.9 a nm²", "face": "RuAl(100)", "about": "Part of a network of reactions for the thermal atomic layer deposition of RuAl on itself. The slab was cut from the crystal at rev-vdW-DF2's lattice (a = 2.993 Å), and is 8.8 Å thick, with its lowest 57% of atoms held and Al outermost. In rev-vdW-DF2 it had the lowest surface energy of 8 endings of 5 low-index faces that aren't polar, each in its smallest cell, at chemical potentials midway between those of the film's equilibria with its two neighbouring solids. In rev-vdW-DF2's tests of this slab with Cl, CO and an adatom, a finer k-mesh than the energies' moved an energy of adsorption by up to 0.02 eV (0.9%), a wider cell (where the site was the same) by 0.02 eV (0.9%), and more held layers by 0.02 eV (1.2%), where the percentages are of those energies' mean size.", "method": "Plane-wave PAW DFT in our DFT code. rev-vdW-DF2 made the structures and vibrations, from starts that learned potentials proposed, and r²SCAN+rVV10, optB88-vdW and RPBE are single points on those structures. optB88-vdW is close kin to rev-vdW-DF2, so their agreement shows little. RPBE has no dispersion, so it binds large fragments too weakly, to the slab and to each other. A star marks what is adsorbed. Energies are electronic, with no zero-point energy unless they say so. PET-MAD ran with D3 dispersion. The slab is Al48Ru36, with its lowest 48 atoms held, in a cell of 1.07 nm² by 27.5 Å, with a dipole correction. Its k-mesh is 2×2 shifted for structures and 3×3 for energies, which are extrapolated from a Gaussian smearing of 0.2 eV. Each energy had a search for lower electronic states. rev-vdW-DF2's also tested for a magnet, and the other methods have spin only where it found one. In a bond or a structure the slab's atoms are marked (s) and the layer's (l), and z is from the slab's highest atom under the layer alone. Atoms count as bonded within 1.22 times the sum of their covalent radii plus 0.1 Å, and hollows of different stacking aren't told apart. Wavenumbers are with the slab held still, so by the reduced mass the stretch of a bond to one of its atoms is too low, by up to about half where that atom is much the lighter. The layer is held still too, so the stretch of a heavy atom's bond to one of its light atoms can be several times too low. The layer's copies are spectators, and whatever the equation names is added to them. Every structure has that same count, which stay whole on the slab but are arranged anew, and its energy is taken against the layer alone, as its own search arranged it, which needn't be the lowest way. What is added can squeeze the spectators into the rest of a small cell, which can cost more than on a wide face at this coverage. Only a metal atom that is added, bare or in a complex, may bond to spectators, and not if one of its ligands is their like. Any other bond to one counts as another species, and so as another step. Whether such a layer would form, or last at a process's temperature, isn't tested here.", "the_layer_alone_in_rev-vdW-DF2": {"copies_by_their_bonds": {"F to 2 Al": 15, "F to 1 Al": 1}, "it_rebuilds_the_face": "It moves atoms of the slab by up to about 1.0 Å."}, "known_errors": ["Against 9 binding energies of H, O and small molecules on Ru, Rh and Ir, derived from measurements, the mean absolute error was 0.33 eV (29% of the mean size) in rev-vdW-DF2, 0.49 (43%) in r²SCAN+rVV10, 0.33 (29%) in optB88-vdW and 0.29 (25%) in RPBE. In rev-vdW-DF2, all of them were too strong. RPBE's error is mostly that of NH₃ and two alkanes, which it binds too weakly or not at all. In rev-vdW-DF2, 7 differences between them of over 0.2 eV (0.61 on average) were 25% off, and 100% had the right sign. So rev-vdW-DF2 missed our pass mark (0.2 eV and 25%, with differences under 50% off and 85% right in sign). Trends between faces are barely tested. No measured case had a halogen, a precursor or a large ligand, or was on Mo or a compound.", "In all 26 whole reactions that were checked against tabulated enthalpies (of metal halides, carbonyls and RuO₄), all four methods put the way from the gaseous precursor to the film too far uphill, by a mean 1.6 to 1.9 eV a molecule (47% to 57% of the mean size). Their spread doesn't show this error, and how it's shared among the steps is unknown.", "That check is of clean faces. Among spectators only two values were checked, water's binding among O on Ru and CO's barrier to burning among O on Rh (with 0.44 of a layer, against the measured 0.5), and the mean absolute error was 0.18 eV (20% of the mean size) in rev-vdW-DF2, 0.33 (37%) in r²SCAN+rVV10, 0.18 (21%) in optB88-vdW and 0.27 (30%) in RPBE. These are too few for a pass.", "A lower arrangement may exist. A fragment that is no step's reactant has seldom had such a start.", "Of 161 random states and tops on covered faces, a search twice as long from another seed found one lower by over 0.1 eV for 29 (18%), by 1.12 eV at most, and only a higher one for 25. It found one for 1 of the 2 that had none.", "In 14 random cases with no spin in the narrower cells, VASP's r²SCAN+rVV10 gave the saddles' heights over their two ends within 0.008 eV of this program's on average (1.0% of their mean size), and 0.04 eV at worst."], "search": "The learned potential PET-MAD relaxed 124 starts, and then 192 changes to the lowest. Some were set aside, as one of the slab's atoms left its site (7 starts); it broke up (2 starts). Another learned potential relaxed the lowest again. DFT relaxed 3 of the proposed structures.", "reaction": "Al(solid) + 2 CH4(g) → Al(CH3)2* + H2(g)", "its_energy_eV": {"covered": {"rev-vdW-DF2": -1.03, "r²SCAN+rVV10": -1.07, "optB88-vdW": -1.29, "RPBE": -0.34, "range": "0.95 eV, 102% of their mean size (0.26 eV without RPBE)", "signs": "agree"}, "clean": {"rev-vdW-DF2": 0.85, "r²SCAN+rVV10": 0.88, "optB88-vdW": 0.69, "RPBE": 1.46}}, "rise_from_the_clean_face_eV": {"rev-vdW-DF2": -1.88, "r²SCAN+rVV10": -1.95, "optB88-vdW": -1.99, "RPBE": -1.79, "range": "0.20 eV, 11% of their mean size (0.11 eV without RPBE)", "signs": "agree"}, "in_rev-vdW-DF2": {"bonded": "no bond to the slab; Al to a spectator's F (×2)", "bonded_on_the_clean_face": "Al to 4 Al and 1 Ru; C to 1 Al", "bonds_to_the_slab_Å": "none, and the nearest contact is 3.51 Å", "own_bonds_Å": {"Al1–C2": 1.95, "C2–H3": 1.1, "C2–H4": 1.1, "C2–H5": 1.1, "Al1–C6": 1.95, "C6–H7": 1.1, "C6–H8": 1.1, "C6–H9": 1.1}, "bader_charge_e": 0.95, "bader_charges_e": {"Al1": 2.38, "C2": -0.72, "H3": 0.01, "H4": 0.01, "H5": -0.01, "C6": -0.72, "H7": 0.01, "H8": 0.01, "H9": -0.01}, "work_function_eV": {"the_layer_alone": 6.12, "with_it": 5.67}, "wavenumbers_cm-1": "76 94 106 150 158 196 201 269 287 587 590 629 694 713 735 1202 1204 1401 1410 1411 1415 2938 2940 3007 3009 3012 3013", "to_the_nearest_spectators_Å": ["Al1–F(l) 1.88", "Al1–F(l) 1.88", "H8–F(l) 2.99"], "structure_Å": "Al1 0.00 0.00 2.31; C2 0.93 1.41 3.28; H3 0.53 2.42 3.06; H4 2.01 1.45 3.06; H5 0.82 1.24 4.36; C6 -0.93 -1.42 3.27; H7 -2.01 -1.45 3.06; H8 -0.53 -2.42 3.06; H9 -0.81 -1.25 4.36; F(l) -1.10 0.73 0.96; F(l) 1.10 -0.73 0.96; F(l) 0.81 -3.80 0.76"}, "notes": ["Al(CH3)2* is bound differently on the clean face (Al to 4 Al and 1 Ru; C to 1 Al), so the two faces' values are of unlike states."], "notes_on_the_results": {"doubts": ["Al(CH3)2*, with the layer, moves an atom of the slab by about 0.95 Å, so it doesn't simply lie on the face as that was cut."]}, "run_times": ["a search for a fragment's layers with the learned potential PET-MAD (109 atoms): 2,915 s on 16 vCPUs (AMD EPYC).", "anneals by molecular dynamics, and relaxations with a learned potential, and not DFT (100 atoms): 97 s on one shared H100.", "relaxations with a learned potential, and not DFT, 2 runs (100 to 109 atoms): 1 to 2 s each on one shared H100.", "rev-vdW-DF2 relaxation of a slab in our DFT code, 8 runs (100 to 109 atoms): 59 to 283 s each on 16 vCPUs (AMD EPYC, Intel Xeon).", "rev-vdW-DF2 single point on a slab in our DFT code, with a search for lower electronic states, 4 runs (100 to 109 atoms): 54 to 851 s each on 16 vCPUs (AMD EPYC, Intel Xeon).", "a search for a fragment's poses with the learned potential PET-MAD (93 atoms): 496 s on 16 vCPUs (AMD EPYC).", "a search for a fragment's poses among spectators with the learned potential PET-MAD (109 atoms): 1,254 s on 16 vCPUs (AMD EPYC).", "r²SCAN+rVV10 single point on a slab in our DFT code, with a search for lower electronic states, 2 runs (100 to 109 atoms): 218 to 252 s each on 16 vCPUs (Intel Xeon).", "optB88-vdW single point on a slab in our DFT code, with a search for lower electronic states, 2 runs (100 to 109 atoms): 62 to 80 s each on 16 vCPUs (Intel Xeon).", "RPBE single point on a slab in our DFT code, with a search for lower electronic states, 2 runs (100 to 109 atoms): 38 to 104 s each on 16 vCPUs (Intel Xeon).", "rev-vdW-DF2 force constants of an adsorbate by finite differences in our DFT code, 2 runs (109 atoms): 564 to 675 s each on 16 vCPUs (Intel Xeon)."]}